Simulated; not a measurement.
{"material": "amorphous SiO₂/largely crystalline HfO₂ with an oxide layer of 50% Al and 50% Ta", "family": "dipole layers between amorphous silica and largely crystalline hafnia", "design": {"dopant": "Ta", "codopant": "Al", "share": 50}, "added_cations_1e14_per_cm2": {"Al": 3.63, "Ta": 3.63}, "method": "Learned potentials made this structure. NEP89 quenched the two films, and PET-MAD relaxed them, and then, with every mass set to 25 u, melted the middle of the stack at 5000 K, held it at 3200 K for 4.5 ps, cooled it to 1400 K in 9 ps and then to 100 K, and relaxed it. r²SCAN at 500 eV (PAW, Γ point, dipole correction) then relaxed it for up to 12 steps, towards 0.12 eV/Å. Atoms tagged 0 stayed where the potentials put them, and those tagged 2 moved as one body. The undoped stacks' and crystalline oxides' values were calculated beforehand in the DFT code, with the same PAW files. A threshold shift is the vacuum step of a blank, which is the same stack with a layer of HfO₂, less this stack's.", "check_against_measurements": "This method missed its check: for six elements, differences between mean shifts were 0.32 V off, where 0.25 was allowed and predicting no change gives 0.44. That supports a large change's direction, and not its size. The other quantities are unchecked. Measured with Al alone, in other stacks: +40 mV for each 10¹⁴/cm² (Suarez-Segovia et al., IEEE Electron Device Letters), and +0.12 V for 0.56 nm of its oxide (Zheng et al., IEEE Transactions on Electron Devices, 2022).", "limits": "There is no silicon channel, gate metal or fixed charge, and the layer was put at the interface by hand. The potentials have no explicit long-range electrostatics. PET-MAD's energies favour large dipoles more than r²SCAN's do, so it probably exaggerates differences between layers. The slab's free faces can set its gap. The melt's height is fixed by an assumed volume for each oxide, which the added thickness mostly repeats.", "note": "This is one small glass. Its step scatters from glass to glass by 0.6 to 1.2 V, depending on the layer, so only the mean of many is a prediction. A state's shares are as the DFT code divides it among the atoms, and another division would give other shares.", "zero_of_the_shifts": "The blank only adds HfO₂ to HfO₂, which should shift nothing, yet its vacuum step lies 0.26 ± 0.05 V from that of the stack with no layer, for an unknown cause. So the zero of these shifts is unsure by about that much, and those from the blank were mostly more negative than the measured ones.", "threshold_shift_of_all_cells_V": {"mean": 0.101, "standard_error": 0.066, "cells": 125, "mean_from_the_stack_with_no_layer": 0.368}, "r2SCAN": {"vacuum_step_hafnia_less_silica_eV": -3.178, "slab_gap_eV": 2.668, "highest_filled_state_shares": {"Si": 0.03, "O": 0.95, "Hf": 0.0, "Ta": 0.0, "Al": 0.01}, "lowest_empty_state_shares": {"Si": 0.0, "O": 0.34, "Hf": 0.15, "Ta": 0.51, "Al": 0.0}, "threshold_shift_V": 1.698, "largest_force_left_eV_per_angstrom": 0.159, "dopants": {"Al": {"effective_coordination_number": 4.36, "oxygen_bond_angstrom": 1.8, "share_of_its_oxygens_on_Si": 0.59, "share_of_its_oxygens_on_Hf": 0.35}, "Ta": {"effective_coordination_number": 5.54, "oxygen_bond_angstrom": 1.983, "share_of_its_oxygens_on_Si": 0.24, "share_of_its_oxygens_on_Hf": 0.71}}, "Si_O_Si_bridges": 41, "oxygens_on_one_Si": 14, "O_O_bonds": 0}, "structure_from_the_learned_potentials": {"cell_angstrom": [10.5, 10.5, 29.0], "elements": "Si O Si O O O O O O Si O O Si O O O Si O O O Si O O O Si O O O O O Si O Si Si Si Si Si Si O O O O O Si Si O O O Si O O Si O Si Si O O Si O Si O O O O Si O O O O O Si O O Hf O O O O O O O O Hf Hf O Hf O O Hf O O O O O O O O O Hf Hf Hf Hf Hf Hf Hf O Hf O O O O O Hf Hf Hf Hf O O O Hf O O O Hf O O O Hf O O O O O Hf Hf O O O O Hf O Hf O O Ta O Ta O O O O O O Al O Al Ta Ta O O O O O O Al O O Al", "tags": "001010011000010001111111000001010000111000110110110101100110010001101110211221221112112121212112221212111221111211212211222211222212122112121221111111111111111111111111", "positions_angstrom": [[4.132, 8.754, 5.88], [2.688, 8.373, 5.178], [7.875, 9.803, 13.188], [7.721, 10.191, 6.241], [8.398, 8.465, 12.482], [3.812, 10.216, 6.488], [1.936, 1.716, 5.998], [4.209, 2.532, 10.192], [3.875, 8.372, 12.598], [5.612, 3.394, 6.592], [0.353, 2.418, 8.088], [10.269, 0.332, 6.594], [8.254, 7.881, 8.416], [9.502, 2.843, 10.245], [8.756, 3.938, 7.85], [3.432, 5.638, 8.298], [9.342, 2.672, 8.682], [1.752, 2.042, 10.74], [1.363, 8.583, 13.064], [6.75, 1.921, 10.203], [3.61, 7.087, 11.596], [6.086, 4.328, 10.658], [8.077, 0.522, 12.226], [1.278, 6.122, 9.624], [0.407, 1.832, 6.55], [3.043, 1.366, 8.268], [9.001, 9.326, 8.398], [4.945, 4.82, 6.169], [0.233, 7.231, 5.5], [10.174, 7.202, 11.355], [9.237, 6.753, 5.938], [3.346, 7.671, 10.077], [8.638, 3.799, 6.224], [2.546, 6.866, 8.923], [3.883, 5.871, 6.743], [1.753, 7.31, 6.026], [0.819, 6.075, 11.169], [5.516, 5.401, 14.769], [4.592, 1.844, 15.21], [9.83, 2.774, 5.723], [2.514, 5.866, 5.848], [5.71, 3.415, 8.196], [0.212, 2.644, 12.76], [1.582, 1.92, 12.364], [7.04, 8.724, 6.022], [5.945, 4.653, 13.406], [2.249, 6.258, 11.981], [8.46, 1.379, 8.204], [5.692, 3.019, 9.772], [6.432, 9.539, 13.788], [4.424, 7.41, 6.768], [8.564, 7.276, 11.432], [5.634, 8.903, 5.218], [6.226, 5.289, 11.923], [9.666, 3.409, 11.761], [9.16, 6.843, 7.561], [8.917, 5.226, 5.51], [3.068, 1.412, 9.952], [7.975, 7.484, 9.929], [3.354, 1.25, 6.699], [6.888, 8.104, 7.544], [10.484, 4.791, 11.596], [7.098, 3.296, 5.927], [4.581, 2.198, 6.188], [8.854, 0.055, 7.354], [1.371, 0.418, 12.97], [5.654, 1.838, 12.778], [1.863, 7.658, 7.645], [7.662, 6.046, 11.98], [4.995, 6.321, 11.672], [4.337, 1.575, 13.548], [8.114, 7.74, 5.275], [9.191, 1.588, 23.768], [3.566, 0.058, 16.074], [8.023, 5.113, 20.105], [6.382, 1.586, 23.818], [9.192, 5.091, 23.765], [8.071, 8.456, 20.183], [1.452, 3.337, 22.006], [3.947, 8.587, 23.769], [9.234, 1.234, 17.966], [9.797, 9.149, 17.782], [1.363, 8.618, 18.649], [10.486, 10.335, 23.394], [0.024, 5.147, 20.022], [4.154, 3.379, 19.704], [3.942, 1.593, 23.764], [5.505, 1.681, 19.78], [7.819, 1.588, 22.295], [8.184, 1.606, 20.131], [3.983, 6.836, 21.809], [2.68, 6.934, 18.39], [9.198, 8.589, 23.768], [6.459, 5.038, 16.052], [5.536, 6.936, 17.907], [3.939, 5.091, 23.769], [6.381, 5.086, 23.819], [3.977, 3.344, 21.809], [6.725, 5.245, 17.997], [5.236, 6.837, 23.394], [6.037, 8.853, 17.503], [2.571, 5.089, 22.293], [9.237, 3.481, 19.696], [9.297, 6.849, 19.74], [4.266, 6.967, 19.619], [6.702, 3.338, 22.005], [10.489, 6.838, 23.39], [3.009, 3.995, 17.953], [4.827, 9.032, 15.883], [0.621, 0.254, 19.36], [2.596, 10.219, 17.964], [9.228, 3.336, 21.811], [1.465, 5.204, 18.655], [0.82, 1.376, 17.746], [7.819, 5.088, 22.294], [3.978, 10.496, 19.599], [9.231, 10.336, 21.81], [1.132, 5.088, 23.816], [0.241, 6.814, 17.972], [9.197, 10.148, 19.672], [1.132, 1.586, 23.822], [6.388, 8.589, 23.82], [6.705, 10.337, 22.002], [5.231, 3.338, 23.392], [7.252, 1.19, 16.385], [5.194, 8.809, 19.448], [6.707, 6.839, 22.008], [5.239, 10.336, 23.393], [1.455, 10.338, 22.006], [3.982, 10.334, 21.811], [5.321, 3.049, 17.698], [9.232, 6.839, 21.808], [0.392, 3.304, 18.366], [2.574, 8.589, 22.294], [2.568, 1.588, 22.295], [5.04, 0.312, 17.727], [2.786, 5.028, 20.198], [1.458, 6.839, 22.0], [3.828, 10.499, 13.818], [10.482, 3.336, 23.395], [0.102, 8.385, 20.125], [7.824, 8.588, 22.296], [1.138, 8.586, 23.817], [2.802, 8.736, 20.159], [6.847, 1.604, 18.336], [2.998, 2.401, 13.103], [3.928, 3.23, 16.418], [8.294, 6.514, 17.875], [0.072, 0.512, 16.023], [2.469, 1.939, 16.518], [4.049, 4.665, 15.266], [5.308, 5.09, 19.559], [10.236, 7.9, 15.379], [7.172, 1.941, 11.894], [7.792, 8.684, 16.425], [5.034, 8.589, 14.061], [8.701, 10.483, 16.438], [0.524, 9.353, 14.468], [7.735, 3.376, 18.28], [7.414, 10.219, 18.439], [2.038, 9.402, 15.58], [8.977, 10.089, 14.461], [5.307, 6.934, 14.505], [3.242, 0.054, 10.866], [2.695, 9.782, 12.405], [8.2, 3.307, 12.375], [2.912, 1.732, 20.05], [9.331, 7.619, 16.866]]}, "structure_after_r2SCAN": {"cell_angstrom": [10.5, 10.5, 29.0], "elements": "Si O Si O O O O O O Si O O Si O O O Si O O O Si O O O Si O O O O O Si O Si Si Si Si Si Si O O O O O Si Si O O O Si O O Si O Si Si O O Si O Si O O O O Si O O O O O Si O O Hf O O O O O O O O Hf Hf O Hf O O Hf O O O O O O O O O Hf Hf Hf Hf Hf Hf Hf O Hf O O O O O Hf Hf Hf Hf O O O Hf O O O Hf O O O Hf O O O O O Hf Hf O O O O Hf O Hf O O Ta O Ta O O O O O O Al O Al Ta Ta O O O O O O Al O O Al", "tags": "001010011000010001111111000001010000111000110110110101100110010001101110211221221112112121212112221212111221111211212211222211222212122112121221111111111111111111111111", "positions_angstrom": [[4.132, 8.754, 5.88], [2.688, 8.373, 5.178], [7.851, 9.921, 13.02], [7.721, 10.191, 6.241], [8.453, 8.549, 12.465], [3.812, 10.216, 6.488], [1.936, 1.716, 5.998], [4.176, 2.63, 10.191], [3.81, 8.505, 12.557], [5.612, 3.394, 6.592], [0.353, 2.418, 8.088], [10.269, 0.332, 6.594], [8.254, 7.881, 8.416], [9.496, 2.898, 10.248], [8.756, 3.938, 7.85], [3.432, 5.638, 8.298], [9.342, 2.672, 8.682], [1.712, 2.138, 10.656], [1.284, 8.76, 12.86], [6.747, 2.039, 10.154], [3.575, 7.202, 11.568], [6.046, 4.452, 10.612], [8.076, 0.583, 12.0], [1.297, 6.11, 9.634], [0.407, 1.832, 6.55], [3.043, 1.366, 8.268], [9.001, 9.326, 8.398], [4.945, 4.82, 6.169], [0.233, 7.231, 5.5], [10.169, 7.282, 11.28], [9.237, 6.753, 5.938], [3.312, 7.742, 10.049], [8.638, 3.799, 6.224], [2.546, 6.866, 8.923], [3.883, 5.871, 6.743], [1.753, 7.31, 6.026], [0.813, 6.152, 11.16], [5.17, 5.571, 14.551], [4.543, 2.123, 15.033], [9.83, 2.774, 5.723], [2.514, 5.866, 5.848], [5.71, 3.415, 8.196], [0.206, 2.758, 12.732], [1.567, 2.069, 12.27], [7.04, 8.724, 6.022], [5.878, 4.795, 13.34], [2.232, 6.366, 11.996], [8.46, 1.379, 8.204], [5.659, 3.108, 9.76], [6.395, 9.667, 13.582], [4.424, 7.41, 6.768], [8.566, 7.349, 11.406], [5.634, 8.903, 5.218], [6.206, 5.422, 11.857], [9.65, 3.508, 11.738], [9.16, 6.843, 7.561], [8.917, 5.226, 5.51], [3.049, 1.508, 9.902], [7.932, 7.514, 9.931], [3.354, 1.25, 6.699], [6.888, 8.104, 7.544], [10.457, 4.893, 11.614], [7.098, 3.296, 5.927], [4.581, 2.198, 6.188], [8.854, 0.055, 7.354], [1.372, 0.587, 12.918], [5.694, 1.997, 12.685], [1.863, 7.658, 7.645], [7.651, 6.144, 11.996], [4.985, 6.478, 11.651], [4.339, 1.778, 13.386], [8.114, 7.74, 5.275], [8.992, 1.873, 23.459], [3.485, 0.352, 15.855], [7.814, 5.39, 19.777], [6.182, 1.871, 23.509], [8.992, 5.376, 23.456], [7.887, 8.721, 19.865], [1.252, 3.622, 21.697], [3.748, 8.872, 23.46], [9.19, 1.519, 17.769], [9.626, 9.409, 17.514], [1.2, 8.905, 18.353], [10.287, 10.62, 23.086], [-0.18, 5.425, 19.707], [3.942, 3.632, 19.39], [3.743, 1.878, 23.455], [5.321, 1.879, 19.631], [7.62, 1.873, 21.986], [7.991, 1.907, 19.85], [3.784, 7.121, 21.5], [2.514, 7.224, 18.089], [8.998, 8.874, 23.46], [5.703, 4.959, 16.011], [5.414, 7.204, 17.694], [3.74, 5.376, 23.46], [6.182, 5.371, 23.51], [3.777, 3.629, 21.5], [6.511, 5.484, 17.856], [5.037, 7.122, 23.086], [5.95, 9.118, 17.3], [2.371, 5.374, 21.984], [9.081, 3.734, 19.354], [9.12, 7.124, 19.412], [4.072, 7.253, 19.334], [6.503, 3.623, 21.696], [10.289, 7.122, 23.081], [2.897, 4.395, 17.6], [4.739, 9.283, 15.711], [0.519, 0.448, 19.076], [2.492, 10.48, 17.707], [9.029, 3.621, 21.502], [1.289, 5.49, 18.341], [0.794, 1.658, 17.512], [7.619, 5.373, 21.986], [3.838, 10.768, 19.33], [9.032, 10.621, 21.502], [0.933, 5.373, 23.507], [0.053, 7.1, 17.697], [9.078, 10.415, 19.388], [0.932, 1.872, 23.513], [6.189, 8.874, 23.511], [6.506, 10.622, 21.694], [5.032, 3.623, 23.084], [7.151, 1.492, 16.185], [5.026, 9.078, 19.214], [6.508, 7.124, 21.699], [5.04, 10.621, 23.084], [1.256, 10.623, 21.698], [3.782, 10.619, 21.503], [5.09, 3.189, 17.622], [9.032, 7.124, 21.5], [0.285, 3.582, 18.113], [2.375, 8.874, 21.986], [2.368, 1.873, 21.986], [4.953, 0.564, 17.51], [2.578, 5.297, 19.892], [1.258, 7.124, 21.692], [3.829, 10.708, 13.671], [10.283, 3.621, 23.086], [-0.074, 8.647, 19.84], [7.624, 8.873, 21.987], [0.939, 8.871, 23.509], [2.626, 8.991, 19.878], [6.646, 1.867, 18.135], [2.995, 2.58, 12.939], [3.889, 3.613, 16.128], [8.097, 6.736, 17.523], [0.017, 0.778, 15.836], [2.468, 2.225, 16.354], [3.64, 4.89, 14.772], [5.118, 5.361, 19.355], [10.126, 8.121, 15.134], [7.206, 2.046, 11.808], [7.656, 8.993, 16.168], [4.987, 8.78, 13.946], [8.608, 10.804, 16.22], [0.463, 9.566, 14.254], [7.562, 3.635, 17.976], [7.302, 10.514, 18.202], [1.972, 9.635, 15.363], [8.923, 10.351, 14.282], [5.246, 7.125, 14.449], [3.221, 0.153, 10.803], [2.662, 9.921, 12.306], [8.194, 3.398, 12.374], [2.688, 2.02, 19.707], [9.152, 7.892, 16.564]]}, "run_times": ["melt and quench of 2 cells with the learned potential PET-MAD, 64 runs (168 atoms): 2,241 to 5,120 s each on 4 vCPUs (AMD EPYC, Intel Xeon).", "r²SCAN relaxation, 128 runs (168 atoms): 85 to 1,260 s each on 16 vCPUs (AMD EPYC, Intel Xeon).", "HSE06 single point, 3 runs (168 atoms): 426 to 1,190 s each on 16 vCPUs (AMD EPYC, Intel Xeon)."]}